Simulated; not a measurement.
{"formula": "Cu3Ag", "space_group": "C2/m", "property": "optical response and colour of a metal", "method": {"name": "r²SCAN", "program": "dft", "known_error": "In our tests on 21 metals, its reflectance near 633 nm missed the measured one by 4 percentage points in the median, but by 19 to 28 in copper, TiN and AuAl₂, and in an earlier test by 38 in VN."}, "notes": ["The spectrum is that of independent particles, without local fields or spin–orbit coupling. The free electrons' damping isn't calculated, but taken as 0.1 eV. The transitions between bands are smeared by 0.1 eV, and their lifetimes, which would smooth peaks and dips, are left out.", "A reflectance is a flat surface's at normal incidence, and the colour is that of its mirror reflection in daylight. They and ε are means over polarisations. The film is free-standing and has that mean ε, and the sunlight is AM1.5G. The sphere is far smaller than the wavelength, and a value for a range is a mean over photon energy.", "r²SCAN puts the filled d bands of Cu and Ag too high, so any transitions from them begin too low, in a true metal by some tenths of an eV.", "The lowest plasmon is taken as the first energy at which ε₁ rises through zero with an ε₂ under 2, or under 5 if that zero is sharp. The strongest peak of energy loss can lie far higher. Over 8 eV ε₁ often grazes zero, so the plasmon can be many eV wide, and another zero could have counted. Its energy hasn't been tested against measurement."], "caution": "The crystal's structure or ground state is in some doubt; see the notes after the results.", "structure": {"cell": {"a": 9.142, "b": 5.298, "c": 4.538, "beta": 109.49}, "sites": [["Cu", "4i", 0.1198, 0, 0.238], ["Cu", "8j", 0.1237, 0.2398, 0.7546], ["Ag", "4i", 0.3709, 0, 0.7337]], "relaxed_in": "r²SCAN", "starting_structure": "a calculated one from the Open Quantum Materials Database"}, "values": {"unscreened_plasma_energy_of_free_electrons_eV": 8.41, "least_unscreened_plasma_energy_over_polarisations_eV": 8.14, "polarisation_of_plasmon_and_onset": "none, as they are those of the mean ε", "lowest_plasmon_eV": 8.95, "interband_onset_eV": null, "reflectance_percent": {"450 nm": 56, "550 nm": 67, "633 nm": 75, "650 nm": 79}, "permittivity_at_633_nm": {"ε1": -10, "ε2": 6.2}, "interband_ε2": {"0.5 eV": 20, "0.75 eV": 5.0, "1 eV": 1.9, "1.25 eV": 0.88, "1.5 eV": 0.51, "2 eV": 5.8, "3 eV": 6.0, "5 eV": 5.1}, "plasmonic_quality_−ε1/ε2_at_633_nm": 1.7, "colour_CIELAB": {"L*": 86, "a*": 1, "b*": 10, "C*": 10}, "sunlight_absorbed_by_an_opaque_piece_percent": 18, "daylight_through_a_10_nm_film_percent": 44, "width_of_hyperbolic_range_eV": 0.0, "absorption_of_a_small_sphere_in_water_um2_per_um3": {"400 to 700 nm": 31, "700 to 1350 nm": 0.76}, "mean_interband_ε2_from_800_to_2500_nm": 3.7}, "ground_state": {"method": "r²SCAN", "program": "dft", "energy_above_hull_meV_per_atom": 95, "magnetic_order": "none"}, "notes_on_the_results": {"notes": ["The free electrons' plasma energy is 8.41 eV (8.7 at 9° from c, 8.4 along b and 8.1 nearly perpendicular to the bc plane). With the transitions between bands, the lowest plasmon lies at 8.95 eV, where the mean ε₁ rises through zero and ε₂, with the free electrons' part, is 2.0.", "Up to 8 eV, the mean ε₂ of the transitions between bands has a local peak of 6.9 at 4.4 eV. It is already over 1 at 0.3 eV, the lowest energy that is looked at, so no onset is given. But it falls under 1 higher up. Counting only energies below 5 eV, it stays there longest from 1.21 eV, and that stretch ends at 1.69 eV. A clear window, in which it stays under 1 just above the plasmon, is looked for only where the plasmon lies under 5 eV.", "The absorption of a small sphere of it in water has no strong, clear peak between 0.5 and 5 eV, but rises to 101 μm² per μm³ by 5 eV. The sphere's plasmon needs ε₁ near −3.5 and a small ε₂.", "The remaining notes are on the crystal's structure and ground state.", "Another structure of this formula, one from OQMD in space group P4/nmm, lies 37 meV per atom below the crystal."]}, "run_times": {"this_property": ["r²SCAN single point with independent-particle optics (8 atoms, 512 k-points, 112 bands, k·p interpolation between the k-points): 2.4 min on 4 vCPUs (Intel Xeon)."]}}